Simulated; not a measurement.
{"formula": "Sr3Al3TaSi2O14", "space_group": "P321", "property": "orbital make-up of the electronic states", "method": {"name": "r²SCAN, with Löwdin's projections of the states", "program": "our DFT code", "known_error": "In our tests on 61 crystals, our DFT code and VASP agreed within 0.05 eV on a centre and 1 point on a share nine times in ten, but another choice of orbitals often changes a share by 10 to 60% of itself, and typically moves a centre by 0.1 eV, or by 0.3 for an early metal's d and 0.7 for a metal's p."}, "notes": ["Our DFT code projects the states on free atoms' orbitals, made orthogonal by Löwdin's method, and our own script averages over energy, so counts and shares are approximate.", "A shell's centre is the mean energy of the middle 80% of its filled states, over all its element's atoms, and its marks are the means around their 10% and 90% points. Its count includes its share of the bonds, so a formally empty shell has one too.", "What a shell has below the lowest energy that is counted, as in the 2s bands of N, O and F, is left out, so its count can be short.", "Energies are from the valence-band top, and states are counted down to −12 eV. A shell may have gaps between its marks, so its centre is a mean and needn't be a level. Weight in a distant band can pull a mark far out, and the centre too.", "The shares of the highest filled and the lowest empty state are means over any states that are degenerate with them. Those within 0.3 eV can differ, since a flatter band nearby can outweigh that state.", "The rest of the states lies in shells that aren't named, such as most elements' outer s, or in no orbital, as between the atoms. Most metals' empty p shells aren't projected on, so their neighbours' counts and shares take in part of that weight.", "The empty d shell of Sr is projected on for the shares, and not for the counts.", "The d shell of Sr is wide enough to take in part of the neighbours' states, so its weight in the filled states can be too high.", "These states are calculated without spin–orbit coupling, which would split Ta 5d.", "The remaining notes are on the crystal's structure and ground state.", "In a wide-gap oxide of Ti, V, Nb, Ta, Mo or W, the gap in r²SCAN is typically 0 to 15% below the measured edge of absorption, by our tests."], "values": {"filled_shells": {"Al 3p": {"electrons_per_atom": 0.7, "centre_eV": -3.4, "lower_mark_eV": -5.1, "upper_mark_eV": -1.5}, "Ta 5d": {"electrons_per_atom": 2.3, "centre_eV": -3.37, "lower_mark_eV": -4.6, "upper_mark_eV": -1.7}, "Si 3p": {"electrons_per_atom": 0.9, "centre_eV": -3.87, "lower_mark_eV": -5.2, "upper_mark_eV": -1.8}, "O 2p": {"electrons_per_atom": 5.2, "centre_eV": -2.12, "lower_mark_eV": -4.7, "upper_mark_eV": -0.4}}, "shares_within_0.3_eV_of_the_valence_band_top_percent": {"O 2p": 96, "Sr 4d": 1, "Al 3p": 1, "the rest": 2}, "shares_within_0.3_eV_of_the_conduction_band_bottom_percent": {"Ta 5d": 71, "O 2p": 17, "Al 3p": 3, "Sr 4d": 3, "the rest": 7}, "shares_of_the_highest_filled_state_percent": {"O 2p": 98, "Sr 4d": 1, "the rest": 1}, "shares_of_the_lowest_empty_state_percent": {"Ta 5d": 58, "O 2p": 9, "Al 3p": 6, "Sr 4d": 4, "the rest": 24}}, "structure": {"cell": {"a": 8.234, "c": 5.006}, "sites": [["Sr", "3e", 0.4262, 0, 0], ["Al", "3f", 0.7419, 0, 0.5], ["Ta", "1a", 0, 0, 0], ["Si", "2d", "1/3", "2/3", 0.4712], ["O", "2d", "1/3", "2/3", 0.7902], ["O", "6g", 0.1032, 0.223, 0.7638], ["O", "6g", 0.1651, 0.6938, 0.3415]], "relaxed_in": "r²SCAN", "starting_structure": "a calculated one from the Materials Cloud three-dimensional crystals database, as copied in the data set Massive Atomic Diversity"}, "ground_state": {"method": "r²SCAN", "program": "our DFT code", "energy_above_hull_meV_per_atom": 0, "magnetic_order": "none"}, "run_times": {"this_property": ["Our DFT code, r²SCAN single point with density of states, 2 runs (23 atoms, 80 k-points, 704-point k-mesh for the density of states): 27 to 35 s each on 16 vCPUs.", "Of these, the runs added for the analysis of the shells used 9.3 vCPU-minutes.", "Of these, the runs added for the analysis of the band edges used 7.2 vCPU-minutes."]}}